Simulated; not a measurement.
{"formula": "BaCaSi", "space_group": "P4/nmm", "property": "refractive index and optical absorption", "method": {"name": "r²SCAN by independent particles, moved to HSE06's gap, without excitons, local fields, phonons or spin–orbit coupling", "program": "dft", "known_error": "In our tests on 54 crystals with direct gaps over 1.2 eV, it missed the refractive index measured below the gap by 3% on average, while Abbe numbers were about a quarter too high, and absorption near the edge was often only half the measured."}, "caution": "Some of these results are doubtful; see the notes after them.", "values": {"refractive_index_at_long_wavelengths": 3.74, "electronic_permittivity": 14.0, "refractive_index_at_589_nm": 4.52, "refractive_index_at_589_nm_by_polarisation": {"across c": 4.17, "along c": 5.23}, "birefringence_at_long_wavelengths": 0.048, "birefringence_at_589_nm": 1.054, "abbe_number": null, "onset_of_direct_absorption_at_1_per_μm_eV": 0.47, "onset_above_band_gap_eV": 0.01, "onset_of_direct_absorption_at_10_per_μm_eV": 1.59, "direct_absorption_at_589_nm_per_μm": 38, "efficiency_of_an_ideal_solar_cell_0.5_μm_thick_by_direct_absorption_percent": 12.6}, "structure": {"origin_choice": 2, "cell": {"a": 5.058, "c": 7.921}, "sites": [["Ba", "2c", 0.25, 0.25, 0.3632], ["Ca", "2a", 0.75, 0.25, 0], ["Si", "2c", 0.25, 0.25, 0.7825]], "relaxed_in": "r²SCAN", "starting_structure": "a calculated one from the Alexandria database"}, "ground_state": {"method": "r²SCAN", "program": "dft", "energy_above_hull_meV_per_atom": 0, "magnetic_order": "none"}, "notes_on_the_results": {"notes": ["Every transition is moved up by 0.25 eV, which makes the least direct gap 0.46 eV, as in HSE06. That is also its band gap.", "The transition across r²SCAN's least direct gap, at Γ, is allowed: its Kane energy 2|p|²/m is 1.63 eV, as a mean over polarisations (2.4 across c and 0.00 along c). That is summed over the 2 transitions within about 0.03 eV of the lowest.", "Some polarisation reaches 1 per μm at 0.46 eV, and at 1.31 eV all of them do, a spread of 0.85 eV. By axis, it is first reached at 0.46 eV across c and 1.31 eV along c.", "Up to 7 eV, the mean ε₂, smoothed, has peaks of 4.3 at 0.7 eV, 19 at 2.6 eV and 14 at 3.5 eV.", "Light of 589 nm lies above the direct gap, so the index there is the real part of a complex one, which we haven't tested and which can change fast with the wavelength. The mean index doesn't rise from 656 nm to 486, where it is 4.50 and 3.77, so it has no Abbe number.", "Sunlight (AM1.5G) offers 66.8 mA/cm² above the band gap of 0.46 eV, of which a film 500 nm thick on a mirror, with no reflection at its front, absorbs 66.0. With only the radiative loss of a perfect absorber with that gap, a film's efficiency would be 12.6%. That is as uncertain as the absorption near the edge.", "The shift exceeds the gap that it corrects, so the strength of the absorption near the edge is uncertain.", "The onsets share the error of HSE06's gap. In our tests on 27 semiconductors to which it gave under 1 eV, HSE06 missed the measured gap by 0.2 eV on average.", "The remaining notes are on the crystal's structure and ground state.", "In r²SCAN, a gap as narrow as this crystal's is often half the real one, or less."]}, "run_times": {"this_property": ["HSE06 single point with band energies, 2 runs (6 atoms, 72 k-points): 14 s (bands at 3 k-points) and 18 s (bands at 1 k-point) on 16 vCPUs (AMD EPYC).", "r²SCAN single point with independent-particle optics, 2 runs (6 atoms, 150 k-points): 10 s (1 k-point for the optics, 29 empty bands) and 4.2 min (56 empty bands) on 4 vCPUs (AMD EPYC).", "Together these used 26 vCPU-minutes."]}}